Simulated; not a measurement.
{"formula": "GeAsSe", "space_group": "Pnna", "property": "a dopant's or impurity's charge states, levels and formation energy", "of": {"defect": "interstitial Si"}, "series": ["Guests between the atoms in GeAsSe (Pnna)", "Si between the atoms in different crystals"], "results": {"r²SCAN+rVV10": {"method": {"name": "r²SCAN+rVV10 supercell at one k-point, searched from several starting structures in PBEsol, with more supplied afterwards, corrected for its size, and set against HSE06's band edges, with the energies of the states that are stable or nearly so from a larger supercell of 96 atoms", "program": "VASP 6.6.1 for the supercells and the alignment of the band edges, and our DFT code for the host's permittivities, gap in HSE06 and competing phases, with our own scripts for the search, the relaxations and the size correction", "known_error": "As it's run here, against 10 measured levels of interstitials (all in Si or Ge), this method was 0.08 eV off on average, or 7% of the gap (18% at worst), where guessing mid-gap is 27% off. Any that it didn't find in the gap (2) count as at its edge. That passed our mark. The tests of the method as it's run here weren't blind: the calculation, and our rules for which values count, were refined after results on those cases had been seen, though nothing was fitted to them. Formation energies were checked only for 8 interstitial 3d metals in Si, and were 0.43 eV (16%) from measured ones on average, and mostly too low.", "formation_energies": "They are VASP's, all lowered by 0.01 eV, which is our DFT code's difference from it on single points at a charge of +2, each with its own elements. That is because VASP's PAW files here are lighter."}, "values": {"host_band_gap_in_HSE06_eV": 2.27, "stable_charges": [2, 1, 0, -2], "further_charges_may_be_stable": true, "transition_levels": [{"charges": "+2/+1", "above_valence_band_eV": 1.14, "below_conduction_band_eV": 1.13}, {"charges": "+1/0", "above_valence_band_eV": 1.28, "below_conduction_band_eV": 0.99}, {"charges": "0/-2", "above_valence_band_eV": 1.7, "below_conduction_band_eV": 0.57}], "formation_energy_with_fermi_level_at_valence_band_top_eV": {"+4": 0.1, "+3": 0.19, "+2": 0.07, "+1": 1.21, "0": 2.49, "-1": 4.25, "-2": 5.88}, "formation_energy_with_fermi_level_in_mid_gap_eV": 2.34, "growth_for_these_energies": {"favours_the_defect": "most", "chemical_potentials_from_elements_at_0_K_eV": {"Si": -0.51}, "in_equilibrium_with": ["solid GeAs from the Materials Project", "solid SiSe₂ (structure by analogy)"]}, "unpaired_electrons": {"+2": 0, "+1": 1, "0": 0, "-2": 0}}, "bader_charges": {"method": "Bader's partition of r²SCAN+rVV10's density in our DFT code, on VASP's structures and spins, in units of e. They are usually much smaller than formal charges.", "by_the_cell's_charge": {"+2": {"guest": 1.56, "nearest_neighbours": [{"element": "As", "count": 2, "mean_charge": -0.26, "in_the_perfect_crystal": -0.15}, {"element": "Se", "count": 2, "mean_charge": -0.82, "in_the_perfect_crystal": -0.56}]}, "+1": {"guest": 1.61, "nearest_neighbours": [{"element": "As", "count": 2, "mean_charge": -0.35, "in_the_perfect_crystal": -0.15}, {"element": "Se", "count": 2, "mean_charge": -0.82, "in_the_perfect_crystal": -0.55}]}, "0": {"guest": 0.73, "nearest_neighbours": [{"element": "Ge", "count": 2, "mean_charge": 0.52, "in_the_perfect_crystal": 0.71}, {"element": "As", "count": 2, "mean_charge": -0.35, "in_the_perfect_crystal": -0.15}]}, "−2": {"guest": 1.23, "nearest_neighbours": [{"element": "Ge", "count": 2, "mean_charge": 0.26, "in_the_perfect_crystal": 0.71}, {"element": "As", "count": 1, "mean_charge": -0.4, "in_the_perfect_crystal": -0.15}, {"element": "Se", "count": 1, "mean_charge": -1.07, "in_the_perfect_crystal": -0.56}]}}}, "second_code": {"method": "Our DFT code repeated the stable states in r²SCAN+rVV10 as single points on VASP's structures and spins, with its own PAW files and its own energies of the elements. It then searched each for a lower electronic state, with the spin free and the atoms held. The structures, the band edges, any change in a larger supercell and any hydrogen-like estimate are taken from the first calculation, so those aren't checked.", "levels_above_valence_band": {"(+2/+1)": {"VASP_eV": 1.14, "dft_eV": 1.14, "difference_as_percent_of_the_gap": -0.1}, "(+1/0)": {"VASP_eV": 1.28, "dft_eV": 1.28, "difference_as_percent_of_the_gap": -0.2}, "(0/−2)": {"VASP_eV": 1.7, "dft_eV": 1.7, "difference_as_percent_of_the_gap": 0.0}}, "formation_energy_from_the_elements_in_mid_gap": {"VASP_eV": 1.84, "dft_eV": 1.83, "difference_as_percent": -0.7}, "search_by_charge": {"+2": "It found no state more than 0.05 eV lower.", "+1": "It found no state more than 0.05 eV lower.", "0": "It found no state more than 0.05 eV lower.", "−2": "It found no state more than 0.05 eV lower."}}, "g0w0": {"method": "Our DFT code ran G₀W₀ from r²SCAN, without spin–orbit coupling, on the host's own cell, with a k-mesh of 3×2×2, and on the defect's closed shells, with the supercell's 48 sites and one k-point. A closed shell's quasiparticle gives the level with the atoms held, and our own code corrects that for the cell's size, taking its charge as a point. VASP's energy of the relaxation that follows is added where an electron leaves, and subtracted where one arrives. A level that takes several electrons at once is the mean of its steps. These levels weren't converged in the cell's size or checked against measurements, and a d or f level can depend strongly on the functional from which G₀W₀ starts.", "host's_gap_eV": 2.42, "levels": {"(+1/0)": {"r²SCAN+rVV10's_level_as_percent_of_HSE06's_gap": 56, "G₀W₀'s_level_above_its_valence_band_eV": 1.31, "as_percent_of_its_gap": 54, "steps": [{"from_charge": 0, "to_charge": 1, "G₀W₀'s_level_with_the_atoms_held_eV": 0.69, "r²SCAN+rVV10's_relaxation_energy_eV": 0.49, "change_in_a_larger_supercell_eV": 0.13}]}}}}, "HSE06": {"method": {"name": "HSE06 supercell at one k-point, with the atoms relaxed from where r²SCAN+rVV10 left them after a search in PBEsol, and from the structures that were supplied afterwards, and corrected for its size, with r²SCAN+rVV10's changes of energy in a larger supercell of 96 atoms", "program": "Our DFT code, after the semilocal runs in VASP 6.6.1, with our own scripts for the search, the relaxations and the size correction", "known_error": "As it's run here, against 9 measured levels of interstitials (all in Si or Ge), this method was 0.13 eV off on average, or 12% of the gap (28% at worst), where guessing mid-gap is 26% off. Any that it didn't find in the gap (2) count as at its edge. That missed our pass mark, since it lacked over a fifth of the levels. It gave no value for 1 more. The tests of the method as it's run here weren't blind: the calculation, and our rules for which values count, were refined after results on those cases had been seen, though nothing was fitted to them."}, "values": {"host_band_gap_eV": 2.29, "stable_charges": [4, 2, 1, 0, -2], "further_charges_may_be_stable": true, "transition_levels": [{"charges": "+4/+2", "above_valence_band_eV": 0.05, "below_conduction_band_eV": 2.23}, {"charges": "+2/+1", "above_valence_band_eV": 1.2, "below_conduction_band_eV": 1.09}, {"charges": "+1/0", "above_valence_band_eV": 1.29, "below_conduction_band_eV": 1.0}, {"charges": "0/-2", "above_valence_band_eV": 1.8, "below_conduction_band_eV": 0.49}]}}, "DD-RSH-CAM": {"method": {"name": "DD-RSH-CAM supercell at one k-point, with the atoms relaxed from where r²SCAN+rVV10 left them after a search in PBEsol, and from the structures that were supplied afterwards, and corrected for its size, with r²SCAN+rVV10's changes of energy in a larger supercell of 96 atoms", "program": "Our DFT code, after the semilocal runs in VASP 6.6.1, with our own scripts for the search, the relaxations and the size correction", "known_error": "As it's run here, against 9 measured levels of interstitials (all in Si or Ge), this method was 0.23 eV off on average, or 20% of the gap (54% at worst), and mostly too high, where guessing mid-gap is 26% off. Any that it didn't find in the gap (2) count as at its edge. That missed our pass mark, since it lacked over a fifth of the levels. It gave no value for 1 more. The tests of the method as it's run here weren't blind: the calculation, and our rules for which values count, were refined after results on those cases had been seen, though nothing was fitted to them."}, "values": {"host_band_gap_eV": 2.46, "stable_charges": [4, 2, 1, 0, -2], "further_charges_may_be_stable": true, "transition_levels": [{"charges": "+4/+2", "above_valence_band_eV": 0.14, "below_conduction_band_eV": 2.32}, {"charges": "+2/+1", "above_valence_band_eV": 1.26, "below_conduction_band_eV": 1.2}, {"charges": "+1/0", "above_valence_band_eV": 1.36, "below_conduction_band_eV": 1.1}, {"charges": "0/-2", "above_valence_band_eV": 1.88, "below_conduction_band_eV": 0.58}]}}}, "agreement": "The functionals r²SCAN+rVV10, HSE06 and DD-RSH-CAM agree that this defect can turn positive (a donor level) or negative (an acceptor level), but not on its charges: in r²SCAN+rVV10 it is stable at a charge of +2, +1, 0 and −2; in HSE06 and DD-RSH-CAM at +4, +2, +1, 0 and −2. A level counts here however deep it is, and needn't dope the crystal. Further charges may be stable in each. Of the levels that can be compared, (0/−2) differs most: r²SCAN+rVV10, HSE06 and DD-RSH-CAM put it 75%, 79% and 76% of the way up their gaps, and differ by 4% of the gap. These results aren't independent: they share the structures that were supplied, the hybrids otherwise start from r²SCAN+rVV10's structures and spins, or from each other's, and try no other charge, and r²SCAN+rVV10 takes HSE06's band edges.", "formation_energy_from_the_elements_in_mid_gap": {"about": "The guest comes from its element at 0 K, and any atom that it replaces returns to its own, so no compound limits their chemical potentials. The Fermi level is in the middle of HSE06's gap, and each method has its own lowest charge there. The elements have r²SCAN's structures and magnetic orders in each method, but for weak moments and moves worth under 0.05 eV, and any change that r²SCAN found in a larger supercell is added in each. Unless it's noted otherwise, the r²SCAN and rev-vdW-DF2 values are VASP's, shifted by our DFT code's difference from it on single points in r²SCAN. The HSE06 value comes from the same code and supercells as its levels, with no dispersion forces. The rev-vdW-DF2 value comes from single points in VASP on r²SCAN's structures and spins, at each charge within 0.5 eV of the lowest in r²SCAN. HSE06's and rev-vdW-DF2's formation energies haven't been checked against measurements.", "r²SCAN+rVV10": {"program": "VASP, shifted towards our DFT code", "charge": 2, "energy_eV": 1.83}, "HSE06": {"program": "our DFT code", "charge": 2, "energy_eV": 1.87, "by_charge_with_fermi_level_at_valence_band_top_eV": {"+4": -0.53, "+2": -0.42, "+1": 0.78, "0": 2.08, "−2": 5.68}}, "rev-vdW-DF2": {"program": "VASP, shifted towards our DFT code", "charge": 2, "energy_eV": 1.15}, "agreement": {"on_the_sign": "they agree", "spread_eV": 0.72, "spread_as_percent_of_the_mean_size": 45}}, "explaining_quantities": {"about": "These are for the first supercell, and the charges that came out stable, except those whose energy is only an estimate. Each functional relaxes from the last one's structure, and stops once it's predicted to gain under 8 meV more (16 in r²SCAN, after its first step), so distances may be a few hundredths of an Å off its own minimum, or still the last one's. One k-point can split bonds that should be equal, by as much as 6% for a soft centre in a narrow gap, and so a splitting of that size doesn't show a real distortion. A guest's move off its site may be false too. Orbitals are Kohn–Sham ones at the supercell's one k-point, which misses the band edges, and count from that functional's own valence-band top with no correction for the cell's charge, so they aren't transition levels. The nearest atoms needn't all be bonded.", "host_band_edges_on_r²SCAN+rVV10's_structure_with_the_mean_potentials_aligned": {"r²SCAN+rVV10": {"valence_band_top_eV": 0.0, "conduction_band_bottom_eV": 1.8}, "HSE06": {"valence_band_top_eV": -0.23, "conduction_band_bottom_eV": 2.04}}, "host_static_permittivity_in_r²SCAN_principal_values": [7.4, 12.0, 12.9], "r²SCAN+rVV10": {"moments_and_shares": "within VASP's atomic spheres", "by_charge": {"+2": {"nearest_atoms_Å": {"Se": [2.27, 2.32], "As": [2.39, 2.43]}, "largest_move_of_a_host_atom_Å": 3.33, "the_cell's_moment_μB": 0, "highest_filled_orbital": {"eV": 0.0, "percent_on_the_guest": 0}, "lowest_empty_orbital": {"eV": 1.62, "percent_on_the_guest": 1}}, "+1": {"nearest_atoms_Å": {"Se": [2.28, 2.29], "As": [2.4, 2.41]}, "largest_move_of_a_host_atom_Å": 3.33, "the_cell's_moment_μB": 1, "moment_on_the_guest_μB": 0.0, "highest_filled_orbital": {"eV": 0.94, "percent_on_the_guest": 0}, "lowest_empty_orbital": {"eV": 1.42, "percent_on_the_guest": 1}}, "0": {"nearest_atoms_Å": {"As": [2.37, 2.41], "Ge": [2.38, 2.43]}, "largest_move_of_a_host_atom_Å": 2.3, "the_cell's_moment_μB": 0, "highest_filled_orbital": {"eV": 0.53, "percent_on_the_guest": 0}, "lowest_empty_orbital": {"eV": 1.84, "percent_on_the_guest": 0}}, "-2": {"nearest_atoms_Å": {"Se": [2.16], "Ge": [2.34, 2.35], "As": [2.42]}, "largest_move_of_a_host_atom_Å": 1.49, "the_cell's_moment_μB": 0, "highest_filled_orbital": {"eV": 0.84, "percent_on_the_guest": 4}, "lowest_empty_orbital": {"eV": 1.9, "percent_on_the_guest": 0}}}}, "HSE06": {"moments_and_shares": "Hirshfeld's and Voronoi's, in our DFT code", "by_charge": {"+4": {"nearest_atoms_Å": {"Se": [2.24, 2.33], "As": [2.38, 2.39]}, "largest_move_of_a_host_atom_Å": 3.12, "the_cell's_moment_μB": 0, "highest_filled_orbital": {"eV": -0.05, "percent_on_the_guest": 1}, "lowest_empty_orbital": {"eV": 1.43, "percent_on_the_guest": 1}}, "+2": {"nearest_atoms_Å": {"Se": [2.26, 2.31], "As": [2.38, 2.42]}, "largest_move_of_a_host_atom_Å": 3.33, "the_cell's_moment_μB": 0, "highest_filled_orbital": {"eV": -0.01, "percent_on_the_guest": 1}, "lowest_empty_orbital": {"eV": 2.09, "percent_on_the_guest": 2}}, "+1": {"nearest_atoms_Å": {"Se": [2.27, 2.28], "As": [2.39, 2.4]}, "largest_move_of_a_host_atom_Å": 3.32, "the_cell's_moment_μB": 1, "moment_on_the_guest_μB": 0.02, "highest_filled_orbital": {"eV": 1.12, "percent_on_the_guest": 2}, "lowest_empty_orbital": {"eV": 1.85, "percent_on_the_guest": 2}}, "0": {"nearest_atoms_Å": {"As": [2.37, 2.41], "Ge": [2.38, 2.43]}, "largest_move_of_a_host_atom_Å": 2.3, "the_cell's_moment_μB": 0, "highest_filled_orbital": {"eV": 0.6, "percent_on_the_guest": 3}, "lowest_empty_orbital": {"eV": 2.35, "percent_on_the_guest": 1}}, "-2": {"nearest_atoms_Å": {"Se": [2.17], "Ge": [2.36, 2.36], "As": [2.41]}, "largest_move_of_a_host_atom_Å": 1.52, "the_cell's_moment_μB": 0, "highest_filled_orbital": {"eV": 0.92, "percent_on_the_guest": 5}, "lowest_empty_orbital": {"eV": 2.4, "percent_on_the_guest": 0}}}}, "DD-RSH-CAM": {"moments_and_shares": "Hirshfeld's and Voronoi's, in our DFT code", "by_charge": {"+4": {"nearest_atoms_Å": {"Se": [2.24, 2.33], "As": [2.38, 2.39]}, "largest_move_of_a_host_atom_Å": 3.12, "the_cell's_moment_μB": 0, "highest_filled_orbital": {"eV": -0.07, "percent_on_the_guest": 1}, "lowest_empty_orbital": {"eV": 1.6, "percent_on_the_guest": 1}}, "+2": {"nearest_atoms_Å": {"Se": [2.26, 2.31], "As": [2.38, 2.42]}, "largest_move_of_a_host_atom_Å": 3.32, "the_cell's_moment_μB": 0, "highest_filled_orbital": {"eV": -0.03, "percent_on_the_guest": 1}, "lowest_empty_orbital": {"eV": 2.23, "percent_on_the_guest": 2}}, "+1": {"nearest_atoms_Å": {"Se": [2.27, 2.28], "As": [2.39, 2.4]}, "largest_move_of_a_host_atom_Å": 3.32, "the_cell's_moment_μB": 1, "moment_on_the_guest_μB": 0.02, "highest_filled_orbital": {"eV": 1.12, "percent_on_the_guest": 2}, "lowest_empty_orbital": {"eV": 2.0, "percent_on_the_guest": 2}}, "0": {"nearest_atoms_Å": {"As": [2.37, 2.41], "Ge": [2.38, 2.43]}, "largest_move_of_a_host_atom_Å": 2.31, "the_cell's_moment_μB": 0, "highest_filled_orbital": {"eV": 0.59, "percent_on_the_guest": 3}, "lowest_empty_orbital": {"eV": 2.52, "percent_on_the_guest": 1}}, "-2": {"nearest_atoms_Å": {"Se": [2.17], "Ge": [2.37, 2.37], "As": [2.41]}, "largest_move_of_a_host_atom_Å": 1.52, "the_cell's_moment_μB": 0, "highest_filled_orbital": {"eV": 0.91, "percent_on_the_guest": 5}, "lowest_empty_orbital": {"eV": 2.57, "percent_on_the_guest": 0}}}}}, "structure": {"host": {"relaxed_in": "r²SCAN+rVV10", "relaxed_by": "our DFT code", "cell": {"a": 5.086, "b": 10.189, "c": 11.909}, "sites": [["Ge", "4c", 0.25, 0, 0.2344], ["Ge", "4d", 0.7054, 0.25, 0.25], ["As", "8e", 0.0785, 0.5855, 0.8689], ["Se", "8e", 0.0714, 0.6565, 0.3899]], "starting_structure": "a measured one from the Crystallography Open Database"}, "defect_in_r²SCAN+rVV10": {"supercell_vectors_Å": [[10.172, 0.0, 0.0], [0.0, 10.189, 0.0], [0.0, 0.0, 11.909]], "the_16_nearest_atoms_from_the_guest_by_charge_Å": {"+2": [["Se", 0.84, 1.5, -1.47], ["Se", -0.7, -1.74, -1.37], ["As", 1.55, -0.84, 1.62], ["As", -1.72, 0.91, 1.45], ["Ge", 2.19, 2.6, 0.21], ["Ge", -2.5, 0.3, -2.33], ["Ge", -2.41, -2.55, 0.19], ["Ge", 2.69, -2.48, 0.18], ["As", 3.28, 0.95, 1.66], ["As", -3.5, -0.8, 1.51], ["Ge", -2.85, 2.7, 0.19], ["Se", 0.75, 3.54, 1.85], ["Se", -1.09, -3.5, 1.91], ["Se", 4.04, -1.47, -1.52], ["As", 1.58, -4.16, -1.22], ["Se", 1.5, -1.39, -4.14]], "+1": [["Se", -0.87, 1.49, 1.49], ["Se", 0.8, -1.7, 1.31], ["As", 1.65, 0.76, -1.57], ["As", -1.73, -0.68, -1.54], ["Ge", 0.35, -1.8, -2.77], ["Ge", -2.27, 2.57, -0.14], ["Ge", 2.48, -2.63, -0.12], ["Ge", 2.77, 2.5, -0.16], ["Ge", -2.75, -2.52, -0.27], ["As", 3.46, -0.9, -1.55], ["Se", -0.8, 3.42, -1.81], ["As", -3.53, 1.05, -1.58], ["As", -1.56, -4.12, 1.17], ["Se", -1.65, -1.55, 4.0], ["Se", -4.08, -1.57, 1.46], ["Se", 1.71, 1.71, 3.99]], "0": [["As", 0.43, 0.78, 2.2], ["Ge", 1.03, 1.7, -1.32], ["As", 1.61, -1.78, 0.21], ["Ge", -1.85, -0.91, -1.29], ["Se", 2.37, 2.64, 0.41], ["Se", -2.63, 2.46, 0.28], ["Ge", 3.28, -0.95, -1.41], ["Ge", 0.53, -3.46, -1.2], ["Se", -0.91, -2.47, -2.82], ["Se", 2.46, 0.67, -2.93], ["As", -0.9, -1.94, 3.27], ["As", -3.55, -1.78, 0.27], ["Se", -2.77, 0.51, -2.94], ["Se", -0.85, 2.84, 2.94], ["As", 2.65, -0.51, 3.19], ["As", -2.7, -0.3, 3.3]], "-2": [["Se", -0.6, 1.08, -1.77], ["Ge", -1.82, -0.76, 1.25], ["Ge", 0.66, 1.85, 1.28], ["As", 1.7, -1.72, -0.15], ["Ge", 0.46, -3.1, 1.44], ["Ge", 3.26, -0.52, 1.29], ["Se", -0.7, -1.84, 3.06], ["Se", 1.38, 3.4, -0.38], ["As", -2.87, -2.37, -0.28], ["As", 2.44, 1.23, 2.83], ["As", -2.91, 0.97, 2.61], ["Se", 2.42, 0.17, -3.23], ["As", -1.15, 2.75, 2.73], ["As", -0.44, -2.27, -3.35], ["As", -1.1, -4.1, -0.2], ["Se", -3.1, 0.33, -3.21]]}}}, "notes": {"on all the methods": ["Charges from +4 to −2 were calculated, in a supercell of 48 atoms whose images lie 10.2 Å apart. There, at one mean-value k-point, away from Γ, VASP relaxed 191 defect structures with PBEsol, and then, with r²SCAN+rVV10, the best at each charge that the defect held. A relaxation stops, often at its first step in the second functional, once it is predicted to gain under 4 meV more in the first or 8 meV in the second (16 after its first step), and that gain is counted. One that runs out of steps may have up to 50 meV left. The size correction (after Kumagai and Oba) uses a static permittivity of 7.4 to 12.9 by axis. Of the structures in PBEsol, 84 began from random places, at charges of +4, +3, +2, +1, 0, −1 and −2, and 14 of these came to no usable end. Where PBEsol left other forms near the best there, the lowest few were relaxed in r²SCAN+rVV10 too. Last, nine in PBEsol began from the best structure of a nearby charge. That stage, with its finds carried to nearby charges, lowered the first supercell's own state by 0.14 eV at +2 and 0.09 eV at +1. Since the first supercell's size can decide between close structures, twelve more of them, at charges of +4, +3, +2, +1, 0, −1 and −2, were relaxed in r²SCAN+rVV10 in a larger one too. So were four that came of relaxing a winner's structure at a nearby charge in the first supercell, at charges of +4, +2, 0 and −1. For the charge +3 such a structure lies 0.20 eV (9% of HSE06's gap) below the earlier choice there, and 0.12 eV below it in the first supercell. It takes that one's place in both cells. For the charge −1 such a structure lies 0.13 eV (6% of HSE06's gap) below the earlier choice there, and 0.11 eV below it in the first supercell. It began from a structure that had won at −2, and takes the earlier one's place in both cells. For the charge −2 such a structure lies 0.28 eV (12% of HSE06's gap) below the earlier choice there, and 0.13 eV below it in the first supercell. It takes that one's place in both cells. Unless it was supplied later, a structure that was replaced didn't go on to the hybrids, in which it could be the lower. After all that, five more structures were supplied, since other runs of ours suggested a lower state or a further stable charge. At +4, +3, +2 and +1 there were four that we had reached by relaxations, at this charge or others, from a starting structure with the guest in a host atom's place and that atom beside it. At 0 there was one that we had reached by relaxations, at this charge or others, from a structure that our searches by DFT had found for another guest in this crystal. Each was relaxed in r²SCAN+rVV10 in the first supercell and, if it was sound there, in the larger one, which decides. That lowered r²SCAN+rVV10's own state by 0.76 eV at +4, 0.77 eV at +3, 0.86 eV at +2, 0.41 eV at +1 and 0.15 eV at 0. Each form that we had reached so was also tried in PBEsol at any nearby charge where it seemed promising, and only the best were supplied.", "But for what was supplied, only its likeliest places and some random ones were calculated, so a lower one may have been missed.", "A guest that takes a host atom's site, and leaves that atom between the others, can count as this defect too, but the search often misses such forms. The values aren't compared with those of the two as separate defects, which may cost less.", "At a charge of 0 it has in effect taken one As's site in the first supercell, so the atom without a site is the host's.", "Only the nearest neighbours are listed, so longer bonds may be left out.", "Every value leaves out spin–orbit coupling, which in r²SCAN+rVV10 narrows the host's gap by 0.02 eV (1%).", "The host was relaxed with its symmetry kept. On a coarser k-mesh that both codes took, VASP's gap with the supercell's PAW files differs from our DFT code's in HSE06 by −0.019 eV (−0.8%), and in DD-RSH-CAM by −0.036 eV (−1.5%).", "DD-RSH-CAM's share of exact exchange comes from the electronic permittivity in r²SCAN, and wasn't made self-consistent. Fitted to the screening in the random-phase approximation on r²SCAN's bands, its inverse range is 1.19 Å⁻¹.", "The search can still miss a lower structure. In 91 settled defects of a random sample, twelve further random starting structures at each charge that they held lowered the least energy at some Fermi level by over 0.1 eV in 11, in r²SCAN's first supercell. The median of those falls was 0.4 eV (17% of the gap), and the largest 1.9 eV. Counting unstable charges too, 27 of 424 states fell by over 0.1 eV. This record's values include no such further random structures.", "At a charge of +2 and +1, the stage with random starts replaced the search's earlier state, for a gain of under 0.5 eV. That earlier state may not have gone on to any larger supercell or hybrid, where it could be the lower. ", "To scale any error here, 0.1 eV is 4.4% of this crystal's gap in HSE06. The tests and other runs of ours that the methods' notes cite mostly used earlier builds of the programs."], "on r²SCAN+rVV10": ["Aligned by the mean electrostatic potential, HSE06's valence-band top lies 0.23 eV below r²SCAN+rVV10's, and its conduction-band bottom 0.24 eV above r²SCAN+rVV10's, whose gap is 1.80 eV with the supercell's settings. Unless it is said below, a deep level stays put while those edges move, so its depth changes by that edge's shift.", "With r²SCAN+rVV10, VASP also relaxed the states that are stable or nearly so in a larger supercell, of 96 atoms whose images lie 14.4 Å apart, and corrected them likewise. That changed their energies by +0.55 eV at +4, +0.47 eV at +3, +0.44 eV at +2, +0.11 eV at +1, +0.24 eV at 0, +0.08 eV at −1 and +0.25 eV at −2. The results include those changes, while the structures and the relaxation that follows a capture are the first cell's. Any other charge takes the change of the nearest one that was repeated, or of that one's earlier structure where the larger cell chose another. Counting from the valence-band top, and with the structures that the larger cell chose, the first cell alone gave (+4/+2) at 0.04 eV; (+2/0) at 1.31 eV; (0/−2) at 1.69 eV. A still larger cell might move (+2/+1), (+1/0) and the formation energy by up to as much again, either way.", "The level (0/−2) takes more than one electron at once, but there the charge −1 lies 0.06 eV higher, so near that a negative U isn't shown.", "At a charge of +2, it has 2 Se at 2.27 to 2.32 Å and 2 As at 2.39 to 2.43 Å, and one Ge atom has moved 3.3 Å away from it. At a charge of +1, with one unpaired electron and 36% of the atoms' spin on one Ge, it has 2 Se at 2.28 Å and 2 As at 2.41 Å, and one Ge atom has moved 3.3 Å away from it. At a charge of 0, it has 2 As at 2.37 to 2.41 Å and 2 Ge at 2.38 to 2.43 Å, and one As atom has moved 2.3 Å away from it. At a charge of −2, it has 1 Se at 2.16 Å, 2 Ge at 2.34 Å and 1 As at 2.42 Å, and one Se atom has moved 1.5 Å away from it.", "At a charge of +4 it or the atoms near it can rearrange, but the best such structure that was found misses being stable by 0.03 eV where it comes nearest: it has 2 Se at 2.25 to 2.34 Å and 2 As at 2.39 Å, and one Ge atom has moved 3.1 Å away from it.", "From its element at 0 K, whatever else that would form, it costs 0.51 eV less.", "At a charge of +1 the defect can capture a hole from the valence-band top, which frees 1.14 eV. Its luminescence isn't settled, since too much of its relaxation depends on how the final state lies in the supercell. The atoms then rearrange, by 43.8 amu^½ Å in mass-weighted distance. An atom moves by 1.5 Å or more, even to the nearest copy of the final structure. Any error in HSE06's gap passes into these energies. So this capture's relaxation may include a step from one well to another, which one pair of parabolas doesn't describe, and no phonon energy, Huang–Rhys factor, barrier or width is given. The two charges' structures weren't found in matching places and orientations, and copies that are alike in the crystal can differ in energy in this supercell at its one k-point. So the final state was relaxed again from its copy nearest the initial structure, and ended 0.30 eV higher.", "At a charge of +4, 0 and −2 at least one starting structure didn't settle, or moved atoms too far out for this cell, and is left out. The study stops at a charge of −2, though the defect may have room for more electrons. So a level may be missing, and the formation energy too high where the Fermi level is high. Runs beyond it were made, but some didn't settle or moved atoms too far out for this cell.", "The size correction reaches 2.0 eV in the first supercell, so the energy at a charge of +4 is less sure. The charge +1 is stable by only 0.07 eV, which is within this method's error, so it may not be stable at all.", "The chemical potentials rest on energies at 0 K in r²SCAN+rVV10, by our DFT code, of the elements, the host and any competing phases, each relaxed within its symmetry and searched for lower magnetic states in small cells. Those phases were picked from lists of known and predicted crystals by earlier calculations and learned potentials' estimates, so one may have been missed. Unmeasured cells that seem to be only the host with a little of the guest weren't counted.", "At a charge of +2 and +1 it has in effect taken one Ge's site in the first supercell, so the atom without a site is the host's."], "on HSE06": ["Our DFT code then relaxed the perfect cell and twelve of the defect's structures in HSE06, on the same lattice but without dispersion forces. The perfect cell's atoms moved by up to 0.03 Å, which gained 0.04 eV, and the defect's structures were given the same moves beforehand. The valence-band top and the gap of 2.29 eV are HSE06's by our DFT code for the crystal's own cell, whose atoms were relaxed likewise, but on a k-mesh and with its symmetry kept. That widened the gap by 0.02 eV.", "At each structure's end our DFT code searched for a lower electronic state, with the net spin free. The atoms were held in that search, so it can miss a state that is lower only once they have moved. For the states that count it found none more than 0.03 eV lower.", "Last, this hybrid relaxed the defect straight from each supplied structure. At +4, +3, +2, +1 and 0 that gave the state that counts, whose gain on relaxing is from there.", "With r²SCAN+rVV10, VASP also relaxed the states that are stable or nearly so in a larger supercell, of 96 atoms whose images lie 14.4 Å apart, and corrected them likewise. That changed their energies by +0.55 eV at +4, +0.47 eV at +3, +0.44 eV at +2, +0.11 eV at +1, +0.24 eV at 0, +0.08 eV at −1 and +0.25 eV at −2. HSE06 wasn't run in that cell, and its energies at those charges are given the same changes. A still larger cell might move a level by up to as much again, either way. Any other charge takes the change of the nearest one that was repeated, or of that one's earlier structure where the larger cell chose another.", "As the Fermi level rises through the gap, the defect's charge goes from +4 to +2, then +1, then 0, then −2. (+4/+2) lies 0.05 eV above the valence-band top and 2.23 eV below the conduction-band bottom. It takes more than one electron at once (negative U), and there the charge +3 lies 0.17 eV higher. (+2/+1) lies 1.20 eV above the valence-band top and 1.09 eV below the conduction-band bottom. (+1/0) lies 1.29 eV above the valence-band top and 1.00 eV below the conduction-band bottom. (0/−2) lies 1.80 eV above the valence-band top and 0.49 eV below the conduction-band bottom. It takes more than one electron at once (negative U), and there the charge −1 lies 0.12 eV higher.", "Counting from the valence-band top, the study from r²SCAN+rVV10's energies, in HSE06's gap of 2.27 eV on r²SCAN's structure, has (+2/+1) at 1.14 eV; (+1/0) at 1.28 eV; (0/−2) at 1.70 eV.", "At a charge of +2, it has 2 Se at 2.26 to 2.31 Å and 2 As at 2.38 to 2.42 Å, and one Ge atom has moved 3.3 Å away from it. At a charge of +1, with one unpaired electron and 33% of the atoms' spin on one Ge, it has 2 Se at 2.28 Å and 2 As at 2.39 Å, and one Ge atom has moved 3.3 Å away from it. At a charge of +4, it has 2 Se at 2.24 to 2.33 Å and 2 As at 2.38 Å, and one Ge atom has moved 3.1 Å away from it. At a charge of 0, it has 2 As at 2.37 to 2.41 Å and 2 Ge at 2.38 to 2.43 Å, and one As atom has moved 2.3 Å away from it. At a charge of −2, it has 1 Se at 2.17 Å, 2 Ge at 2.36 Å and 1 As at 2.41 Å, and one Se atom has moved 1.5 Å away from it.", "The defect's own relaxation in HSE06 gained 0.02 eV at +4, 0.02 eV at +3, 0.02 eV at +2, 0.02 eV at +1, 0.02 eV at 0, 0.04 eV at −1 and 0.03 eV at −2.", "At a charge of +1 the defect can capture a hole from the valence-band top, which frees 1.20 eV. Its luminescence isn't settled, since too much of its relaxation depends on how the final state lies in the supercell. The atoms then rearrange, by 43.8 amu^½ Å in mass-weighted distance. An atom moves by 1.5 Å or more, even to the nearest copy of the final structure. Any error in HSE06's gap passes into these energies. So this capture's relaxation may include a step from one well to another, which one pair of parabolas doesn't describe, and no phonon energy, Huang–Rhys factor, barrier or width is given. The two charges' structures weren't found in matching places and orientations, and copies that are alike in the crystal can differ in energy in this supercell at its one k-point. So the final state was relaxed again from its copy nearest the initial structure, and ended 0.26 eV higher.", "At a charge of +4, 0 and −2 at least one starting structure didn't settle, or moved atoms too far out for this cell, and is left out. That near the valence-band top, and at so high a charge, (+4/+2) may not lie in the gap at all, given the error of the correction for the cell's size. The study stops at a charge of −2, though the defect may have room for more electrons. So a level may be missing where the Fermi level is high. Runs beyond it were made, but some didn't settle or moved atoms too far out for this cell.", "The charge +1 is stable by only 0.05 eV, which is within this method's error, so it may not be stable at all.", "At a charge of +4, +2 and +1 it has in effect taken one Ge's site in the first supercell, so the atom without a site is the host's."], "on DD-RSH-CAM": ["Our DFT code then relaxed the perfect cell and twelve of the defect's structures in DD-RSH-CAM, on the same lattice but without dispersion forces. The perfect cell's atoms moved by up to 0.02 Å, which gained 0.03 eV, and the defect's structures were given the same moves beforehand. The valence-band top and the gap of 2.46 eV are DD-RSH-CAM's by our DFT code for the crystal's own cell, whose atoms were relaxed likewise, but on a k-mesh and with its symmetry kept. That widened the gap by 0.01 eV. DD-RSH-CAM's share of exact exchange falls from 100% at short range to 12% at long range, which is the inverse of the crystal's electronic permittivity, and is half way between at 0.4 Å.", "At each structure's end our DFT code searched for a lower electronic state, with the net spin free. The atoms were held in that search, so it can miss a state that is lower only once they have moved. For the states that count it found none more than 0.03 eV lower.", "Last, this hybrid relaxed the defect straight from each supplied structure. At +4, +3, +2, +1 and 0 that gave the state that counts, whose gain on relaxing is from there.", "With r²SCAN+rVV10, VASP also relaxed the states that are stable or nearly so in a larger supercell, of 96 atoms whose images lie 14.4 Å apart, and corrected them likewise. That changed their energies by +0.55 eV at +4, +0.47 eV at +3, +0.44 eV at +2, +0.11 eV at +1, +0.24 eV at 0, +0.08 eV at −1 and +0.25 eV at −2. DD-RSH-CAM wasn't run in that cell, and its energies at those charges are given the same changes. A still larger cell might move a level by up to as much again, either way. Any other charge takes the change of the nearest one that was repeated, or of that one's earlier structure where the larger cell chose another.", "As the Fermi level rises through the gap, the defect's charge goes from +4 to +2, then +1, then 0, then −2. (+4/+2) lies 0.14 eV above the valence-band top and 2.32 eV below the conduction-band bottom. It takes more than one electron at once (negative U), and there the charge +3 lies 0.16 eV higher. (+2/+1) lies 1.26 eV above the valence-band top and 1.20 eV below the conduction-band bottom. (+1/0) lies 1.36 eV above the valence-band top and 1.10 eV below the conduction-band bottom. (0/−2) lies 1.88 eV above the valence-band top and 0.58 eV below the conduction-band bottom. It takes more than one electron at once (negative U), and there the charge −1 lies 0.13 eV higher.", "Counting from the valence-band top, the study from r²SCAN+rVV10's energies, in HSE06's gap of 2.3 eV, has (+2/+1) at 1.14 eV; (+1/0) at 1.28 eV; (0/−2) at 1.70 eV. That puts (+2/+1) 1.13 eV, (+1/0) 0.99 eV and (0/−2) 0.57 eV below HSE06's conduction-band bottom.", "At a charge of +2, it has 2 Se at 2.26 to 2.31 Å and 2 As at 2.38 to 2.42 Å, and one Ge atom has moved 3.3 Å away from it. At a charge of +1, with one unpaired electron and 32% of the atoms' spin on one Ge, it has 2 Se at 2.27 Å and 2 As at 2.39 Å, and one Ge atom has moved 3.3 Å away from it. At a charge of +4, it has 2 Se at 2.24 to 2.33 Å and 2 As at 2.38 Å, and one Ge atom has moved 3.1 Å away from it. At a charge of 0, it has 2 As at 2.37 to 2.41 Å and 2 Ge at 2.38 to 2.43 Å, and one As atom has moved 2.3 Å away from it. At a charge of −2, it has 1 Se at 2.17 Å, 2 Ge at 2.37 Å and 1 As at 2.41 Å, and one Se atom has moved 1.5 Å away from it.", "The defect's own relaxation in DD-RSH-CAM gained 0.02 eV at +4, 0.02 eV at +3, 0.01 eV at +2, 0.02 eV at +1, 0.02 eV at 0, 0.04 eV at −1 and 0.04 eV at −2.", "At a charge of +1 the defect can capture a hole from the valence-band top, which frees 1.26 eV. Its luminescence isn't settled, since too much of its relaxation depends on how the final state lies in the supercell. The atoms then rearrange, by 43.7 amu^½ Å in mass-weighted distance. An atom moves by 1.5 Å or more, even to the nearest copy of the final structure. Any error in DD-RSH-CAM's gap passes into these energies. So this capture's relaxation may include a step from one well to another, which one pair of parabolas doesn't describe, and no phonon energy, Huang–Rhys factor, barrier or width is given. The two charges' structures weren't found in matching places and orientations, and copies that are alike in the crystal can differ in energy in this supercell at its one k-point. So the final state was relaxed again from its copy nearest the initial structure, and ended 0.27 eV higher.", "At a charge of +4, 0 and −2 at least one starting structure didn't settle, or moved atoms too far out for this cell, and is left out. That near the valence-band top, and at so high a charge, (+4/+2) may not lie in the gap at all, given the error of the correction for the cell's size. The study stops at a charge of −2, though the defect may have room for more electrons. So a level may be missing where the Fermi level is high. Runs beyond it were made, but some didn't settle or moved atoms too far out for this cell.", "The charge +1 is stable by only 0.05 eV, which is within this method's error, so it may not be stable at all.", "At a charge of +4, +2 and +1 it has in effect taken one Ge's site in the first supercell, so the atom without a site is the host's."]}, "run_times": ["HSE06 single point, with a search for lower states, in our DFT code (48 atoms): 125 s on 8 vCPUs (AMD EPYC).", "HSE06 relaxation, with a search for lower states, in our DFT code, 8 runs (48 to 49 atoms): 120 to 1,455 s each on 8 vCPUs (AMD EPYC, Intel Xeon).", "HSE06 band edges of the host in our DFT code (24 atoms): 22 s on 16 vCPUs (AMD EPYC).", "HSE06 relaxation of the host's own cell in our DFT code (24 atoms): 262 s on 8 vCPUs (Intel Xeon).", "HSE06 band edges of the host in our DFT code (24 atoms): 145 s on 8 vCPUs (Intel Xeon).", "DD-RSH-CAM single point, with a search for lower states, in our DFT code (48 atoms): 179 s on 8 vCPUs (AMD EPYC).", "DD-RSH-CAM relaxation, with a search for lower states, in our DFT code, 8 runs (48 to 49 atoms): 178 to 853 s each on 8 vCPUs (AMD EPYC, Intel Xeon).", "DD-RSH-CAM band edges of the host in our DFT code (24 atoms): 45 s on 16 vCPUs (AMD EPYC).", "DD-RSH-CAM relaxation of the host's own cell in our DFT code (24 atoms): 362 s on 8 vCPUs (Intel Xeon).", "DD-RSH-CAM band edges of the host in our DFT code (24 atoms): 157 s on 8 vCPUs (Intel Xeon).", "HSE06 relaxation, with a search for lower states, in our DFT code, 6 runs (49 atoms): 13 to 21 s each on one H100.", "HSE06 single point, with a search for lower states, in our DFT code (49 atoms): 10 s on one H100.", "DD-RSH-CAM relaxation, with a search for lower states, in our DFT code, 6 runs (49 atoms): 19 to 29 s each on one H100.", "DD-RSH-CAM single point, with a search for lower states, in our DFT code (49 atoms): 11 s on one H100.", "HSE06 single point of a reference in our DFT code (2 atoms): 7 s on 8 vCPUs (AMD EPYC).", "r²SCAN+rVV10 single point, with a search for lower states, in our DFT code, 5 runs (48 to 49 atoms): 36 to 100 s each on 8 vCPUs (AMD EPYC, AMD EPYC 9755, Intel Xeon).", "r²SCAN+rVV10 single point of a reference in our DFT code (2 atoms): 3 s on 8 vCPUs (AMD EPYC).", "G₀W₀ of the host in our DFT code (24 atoms): 38 s on 16 vCPUs (AMD EPYC).", "G₀W₀ of a doped supercell in our DFT code (49 atoms): 163 s on 16 vCPUs (AMD EPYC 9755)."]}